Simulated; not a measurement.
{"formula": "C12H8Br2S", "space_group": "Pc", "property": "band gap", "method": {"name": "HSE06, without phonons or spin–orbit coupling, but for the values that name the coupling", "program": "dft", "known_error": ""}, "notes": ["Coordinates of k are in the reciprocal axes of the conventional cell."], "structure": {"cell": {"a": 3.893, "b": 14.541, "c": 9.849, "beta": 96.4}, "sites": [["C", "2a", 0, 0.0071, 0], ["C", "2a", 0.0744, 0.155, 0.4647], ["C", "2a", 0.1368, 0.0772, 0.5451], ["C", "2a", 0.3578, 0.3356, 0.9381], ["C", "2a", 0.5432, 0.3281, 0.0657], ["C", "2a", 0.5586, 0.4856, 0.0248], ["C", "2a", 0.6081, 0.2428, 0.1386], ["C", "2a", 0.6582, 0.417, 0.1145], ["C", "2a", 0.7277, 0.0653, 0.2958], ["C", "2a", 0.7945, 0.0125, 0.8752], ["C", "2a", 0.8103, 0.2341, 0.2582], ["C", "2a", 0.8696, 0.1506, 0.3382], ["H", "2a", 0.0494, 0.0685, 0.0616], ["H", "2a", 0.1877, 0.2205, 0.4988], ["H", "2a", 0.2976, 0.0821, 0.6421], ["H", "2a", 0.4774, 0.183, 0.0912], ["H", "2a", 0.5641, 0.0597, 0.1999], ["H", "2a", 0.6826, 0.078, 0.841], ["H", "2a", 0.8096, 0.429, 0.2117], ["H", "2a", 0.9431, 0.2946, 0.3027], ["S", "2a", 0.325, 0.4463, 0.8774], ["Br", "2a", 0.1606, 0.2396, 0.8298], ["Br", "2a", 0.6646, 0.3895, 0.5454]], "relaxed_in": "r²SCAN+rVV10", "starting_structure": "a measured one from the Crystallography Open Database"}, "values": {"band_gap_eV": 3.07, "gap_type": "indirect, but nearly direct", "valence_top_at": "Γ", "conduction_bottom_at": "zone-boundary point k = (0.5, 0, 0)", "least_direct_gap_eV": 3.1, "least_direct_gap_at": "Γ", "band_gap_with_spin_orbit_eV": 3.07}, "ground_state": {"method": "r²SCAN+rVV10", "program": "dft", "energy_above_hull_meV_per_atom": 215, "band_gap_eV": 2.44, "magnetic_order": "none"}, "notes_on_the_results": {"notes": ["Spin–orbit coupling doesn't change the gap in r²SCAN on this structure, and so is taken not to change HSE06's."]}, "run_times": {"this_property": ["HSE06 single point with band energies (46 atoms, 20 k-points, bands at 6 k-points): 21 s on 32 vCPUs (AMD EPYC).", "r²SCAN single point, 2 runs (46 atoms): 10 s (20 k-points) and 16 s (80 k-points) on 16 vCPUs (AMD EPYC).", "r²SCAN single point with band energies, 2 runs (46 atoms, 20 k-points): 14 s (bands at 10 k-points) and 29 s (bands at 55 k-points) on 16 vCPUs (AMD EPYC).", "r²SCAN+SOC single point with band energies (46 atoms, 20 k-points, with a search for the band edges over many further k-points): 1.8 min on 16 vCPUs (AMD EPYC).", "Together these used 59 vCPU-minutes.", "Of these, the runs added for a study of the band edges with spin–orbit coupling (methods run: r²SCAN, r²SCAN+SOC) used 48 vCPU-minutes.", "A calculation may also rest on runs that weren't added for it."]}}